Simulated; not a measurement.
{"formula": "V3Te4", "space_group": "C2/m", "property": "surface energy and work function", "of": {"face": "(0 0 1)", "termination": "Te, with VTe at 0.42 Å beneath it as cut"}, "method": {"name": "r²SCAN on a slab", "program": "dft", "known_error": "In our r²SCAN tests on four faces of Fe and Ni, work functions were 0.25 to 1.0 eV too low, and Fe's mean surface energy matched measurement; other magnets' are untested."}, "notes": ["The slab was started in the crystal's magnetic order, and no other was tried at the face.", "The surface stress is rough: in our test on one face of a metal, it went from 0.8 to 1.9 N/m with the mesh and the thickness.", "The moments are sizes, for each element's outermost atoms, however deep those lie. Each is within a sphere whose radius is about 0.4 of its atom's shortest bond, so a change in that bond at the face changes the value by that alone.", "The cut breaks 7.0 V–Te (2.86 Å) bonds per nm², for the two new faces together.", "The slab is bare and stoichiometric. A learned potential (PET-OMat) chose its cut and starting positions, from which r²SCAN relaxed it. A reconstruction may have been missed, and no other thickness was tried.", "The values leave out spin–orbit coupling.", "The remaining notes are on the crystal's structure and ground state.", "r²SCAN can give a metal moments that are too large, or that the real one lacks, and can choose the wrong order.", "r²SCAN's large moments on V made several metals' volumes over 5% too large in our tests."], "caution": "Some of these results are doubtful; see the notes after them.", "structure": {"cell": {"a": 14.365, "b": 3.998, "c": 6.931, "beta": 120.4}, "sites": [["V", "2a", 0, 0, 0], ["V", "4i", 0.2571, 0, 0.2268], ["Te", "4i", 0.1134, 0, 0.7749], ["Te", "4i", 0.3647, 0, 0.7042]], "relaxed_in": "r²SCAN", "starting_structure": "a calculated one from the Alexandria database", "slab": {"atoms": 14, "thickness_A": 12.0, "surface_cell": {"a": 4.0, "b": 7.46, "gamma": 74.4}}}, "values": {"surface_energy_J_per_m2": 0.25, "work_function_eV": 4.91, "tensile_surface_stress_averaged_over_directions_N_per_m": 0.9, "outer_atoms_move_out_from_slab_middle_A": {"Te": 0.08}, "moment_within_spheres_of_topmost_atoms_μB": {"V": 2.09}, "their_moment_within_spheres_in_the_crystal_μB": {"V": 2.25}}, "ground_state": {"method": "r²SCAN", "program": "dft", "energy_above_hull_meV_per_atom": 0, "magnetic_order": "ferromagnetic", "kind_of_order_is_decided_in_this_method": false}, "notes_on_the_results": {"notes": ["The atoms of so soft a crystal can stay where the learned potential left them, with forces under the limit, so the outer atoms' moves are unsure.", "The remaining notes are on the crystal's structure and ground state.", "The crystal's relaxation moved far from the starting structure.", "Learned potentials relaxed some other structures of this formula and put them higher, and DFT didn't calculate them, so one may still be lower.", "The magnetic order is undecided, since the lowest states are too close to rank with confidence."]}, "run_times": {"this_property": ["The learned potential PET-OMat, first guess at the structure, which DFT may not use (7 atoms): 9 s on 4 vCPUs (Intel Xeon).", "The learned potential PET-OMat, screening and relaxations of candidate slabs, 3 runs (at most 96 atoms): from 38 s (1 face) to 2.9 min (15 faces) on 16 vCPUs (AMD EPYC), summing to 4.4 min.", "r²SCAN relaxation in a fixed cell, 3 runs (spin-polarised, cell with vacuum): from 40 s (14 atoms, 50 k-points, 5 steps) to 2.1 min (28 atoms, 30 k-points, 7 steps) on 16 vCPUs (AMD EPYC), summing to 4.7 min.", "r²SCAN single point, 6 runs (spin-polarised): from 50 s (7 atoms, 1,152 k-points) to 84 s (21 atoms, 64 k-points, cell with vacuum) on 16 vCPUs (AMD EPYC), summing to 6.9 min.", "Together these used 4.3 vCPU-hours.", "These runs were for 3 cuts of its faces together."]}}